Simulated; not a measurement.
{"conductor": "Al3Sc (L12)", "boundary": "Σ3 (112)[1-10] symmetric tilt boundary", "disorientation_deg": 60.0, "guest": "Si in place of Al", "series": ["The resistance that guests add to the Σ3 (112)[1-10] symmetric tilt boundary of Al3Sc (L12)", "The resistance that Si adds to conductors' grain boundaries"], "method": "Landauer transmission at zero bias between two semi-infinite perfect crystals, from plane-wave PAW DFT in our DFT code, in r²SCAN, PBEsol and LAK (the meta-GGA of Lebeda, Aschebrock and Kümmel), all on one structure. The junction's potential comes from a slab of 236 atoms, with about 15 Å or more of each crystal, k-points that span 38 Å or more, a Gaussian smearing of 0.1 eV and no search for lower electronic states. Each crystal's potential comes from a bulk run of its own. The plane waves fade out smoothly around 330 eV in r²SCAN, 300 eV in PBEsol and 570 eV in LAK. The conductance per area, G, is averaged over the electrons' energies at 300 K, with the atoms at rest, and is summed over 484 inequivalent k-points in r²SCAN, which the program refined. With G₁ and G₂ the perfect crystals' ballistic conductances, the specific resistance is 1/G − (1/G₁ + 1/G₂)/2, a formula that takes the arriving electrons' directions to be randomised. 1 fΩ m² is 10⁻¹⁵ Ω m². Those sizes and methods are of the cell with 1.22 guests per nm². The clean boundary has the same cutoffs, in its own repeat.", "structure_found_by": "The clean boundary is flat, ordered and at 0 K. 9,263 trials on interatomic potentials, ranked by the learned potential PET-MAD, proposed its forms, at the crystal's own composition. r²SCAN relaxed the best in a periodic bicrystal, whose boundaries are about 13 Å apart, and this is the lowest that ended soundly, or the simplest that ties with it. It was then set between two perfect crystals at r²SCAN's lattice, which were held at the offset of that bicrystal's grains, and r²SCAN relaxed the 19 Å between them again, in a slab with about 7 Å or more of each. At 0.61 guests per nm², a learned potential proposed the guest's sites, r²SCAN relaxed 7 of them, and the lowest sound one was taken. Each denser cell starts from that site in a smaller repeat, with no new search, so it needn't be the lowest form at its coverage, and whether it would form wasn't calculated. Every cell was relaxed as a bicrystal with guests at one of its two boundaries, whose grains could part and slide, and then between perfect crystals as the clean one was. The guests are an ordered array, and not a random one. The dilute guest had no moment over 0.1 μB, so no cell has spin.", "tests": "On 15 ordered grain boundaries in 11 conductors, 25 Å of each crystal in the slab changed the resistance by at most 0.5%. Relaxing a region about 10 Å thicker around each of those boundaries changed its resistance by at most 2%. As a second code, SIESTA with TBtrans repeated 200 of our smaller ordered boundaries in PBEsol, on the same structures and by the same formula. Of those, 95 had a guest, and 183 were drawn at random. It gave no result on 2 more. Our DFT code's whole resistance differed from SIESTA's by a median 1.3%, and by at most 20%. In seven null tests, in which the guest was the host's own atom in a shaken supercell, the resistance came within 1.5% of the clean boundary's, and our margin for a real change is twice that. Without the refined run, what the guests add in the main method moved by a median 0.2% of the clean boundary's resistance, and by at most 3%, in 51 cells of 19 cases. A null test at copper's coherent twin was then 3.6% off, so without that run the margin is 7% at a boundary that reflects under a tenth.", "lab_check": "We found no usable measurement of what a known amount of an impurity adds to a boundary's resistance. On elemental metals' clean boundaries this method missed its lab check, as in earlier studies, since real polycrystals resisted up to several times as much.", "the_dilute_site": {"about": "In r²SCAN, PBEsol and RPBE, on r²SCAN's structures, scaled to each method's lattice, at a fixed length and at 0 K. A negative energy favours the boundary over the guest's lowest such site in the bulk. In 20 tests, twice the area moved such an energy by about 0.04 eV on average (3 to 6% of the mean size), and by 0.2 eV at most. The lab check above isn't of these energies.", "sort": "in place of Al", "distance_from_the_boundary's_plane_A": 0.42, "segregation_energy_eV": {"r²SCAN": -0.65, "PBEsol": -0.58, "RPBE": -0.58}}, "by_coverage": [{"guests_per_nm2": 0.61, "guests'_spacing_along_their_rows_and_between_those_A": [13.6, 12.1], "doubts": ["Some of these results are doubtful; see the notes after them."], "results": {"r²SCAN": {"specific_resistance_fOhm_m2": 1.77, "conductance_per_fOhm_m2": 0.2817, "perfect_crystal's_ballistic_conductance_per_fOhm_m2": 0.562, "percent_of_channels_reflected": 49.9, "program's_estimate_of_the_k_sum's_error_in_the_conductance_percent": 0.7}, "PBEsol": {"specific_resistance_fOhm_m2": 1.73, "conductance_per_fOhm_m2": 0.2856, "perfect_crystal's_ballistic_conductance_per_fOhm_m2": 0.564, "percent_of_channels_reflected": 49.4, "program's_estimate_of_the_k_sum's_error_in_the_conductance_percent": 0.8}, "LAK": {"specific_resistance_fOhm_m2": 1.77, "conductance_per_fOhm_m2": 0.2818, "perfect_crystal's_ballistic_conductance_per_fOhm_m2": 0.561, "percent_of_channels_reflected": 49.8, "program's_estimate_of_the_k_sum's_error_in_the_conductance_percent": 0.7}}, "clean_boundary's_specific_resistance_fOhm_m2": {"r²SCAN": 1.78, "PBEsol": 1.74, "LAK": 1.77}, "added_resistance_fOhm_m2": {"r²SCAN": -0.01, "PBEsol": -0.01, "LAK": -0.01}, "added_as_percent_of_the_clean": {"r²SCAN": 0, "PBEsol": 0, "LAK": 0}, "agreement": "The change is within our margin of 3% in every method.", "in_r²SCAN": {"guest's_neighbours_within_1.25_times_its_shortest_bonds_A": {"Sc": [2.68, 2.72, 2.81, 2.86], "Al": [2.7, 2.71, 2.72, 2.76, 2.93, 3.0]}, "widening_over_the_clean_boundary_A": -0.01, "grains'_slide_from_the_start_A": 0.01, "largest_change_in_a_distance_under_3.5_A_from_the_start_A": 0.01, "guest's_Bader_charge_e": -2.04}, "notes_on_the_results": {"doubts": ["In r²SCAN and PBEsol and LAK this cell or the clean one lacks the second, refined self-consistent run, so their difference is less sure.", "In the transmission's longer slab r²SCAN leaves a force of 0.10 eV/Å on a relaxed atom."]}}, {"guests_per_nm2": 1.22, "guests'_spacing_along_their_rows_and_between_those_A": [7.1, 11.6], "doubts": ["Some of these results are doubtful; see the notes after them."], "results": {"r²SCAN": {"specific_resistance_fOhm_m2": 1.75, "conductance_per_fOhm_m2": 0.2837, "perfect_crystal's_ballistic_conductance_per_fOhm_m2": 0.562, "percent_of_channels_reflected": 49.5, "program's_estimate_of_the_k_sum's_error_in_the_conductance_percent": 0.8}, "PBEsol": {"specific_resistance_fOhm_m2": 1.7, "conductance_per_fOhm_m2": 0.2878, "perfect_crystal's_ballistic_conductance_per_fOhm_m2": 0.565, "percent_of_channels_reflected": 49.0, "program's_estimate_of_the_k_sum's_error_in_the_conductance_percent": 0.7}, "LAK": {"specific_resistance_fOhm_m2": 1.75, "conductance_per_fOhm_m2": 0.2834, "perfect_crystal's_ballistic_conductance_per_fOhm_m2": 0.561, "percent_of_channels_reflected": 49.5, "program's_estimate_of_the_k_sum's_error_in_the_conductance_percent": 0.8}}, "clean_boundary's_specific_resistance_fOhm_m2": {"r²SCAN": 1.78, "PBEsol": 1.74, "LAK": 1.77}, "added_resistance_fOhm_m2": {"r²SCAN": -0.03, "PBEsol": -0.03, "LAK": -0.03}, "added_as_percent_of_the_clean": {"r²SCAN": -2, "PBEsol": -2, "LAK": -2}, "agreement": "The change is within our margin of 3% in every method.", "in_r²SCAN": {"guest's_neighbours_within_1.25_times_its_shortest_bonds_A": {"Sc": [2.68, 2.71, 2.82, 2.87], "Al": [2.7, 2.71, 2.71, 2.77, 2.93, 2.99]}, "widening_over_the_clean_boundary_A": -0.03, "grains'_slide_from_the_start_A": 0.03, "largest_change_in_a_distance_under_3.5_A_from_the_start_A": 0.07, "guest's_Bader_charge_e": -2.04}, "notes_on_the_results": {"doubts": ["In r²SCAN and PBEsol and LAK this cell or the clean one lacks the second, refined self-consistent run, so their difference is less sure.", "In the transmission's longer slab r²SCAN leaves a force of 0.10 eV/Å on a relaxed atom."]}}], "the_boundary": {"about": "In r²SCAN, for the clean boundary in the periodic bicrystal. A bond joins unlike atoms within 3.61 Å. An atom is disturbed if its neighbours lie, as a root mean square, over a tenth of the shortest bond from their places in either grain.", "lattice_constants_A": [4.087, 4.087, 4.087], "energy_J_m2": 0.94, "excess_volume_A3_per_A2": 0.29, "repeat's_area_A2": 81.8, "the_boundary's_plane_is": "no mirror or glide plane", "disturbed_atoms_per_nm2": 31.8, "net_bonds_missing_per_nm2": 4.9, "shortest_distances_A": {"bicrystal": {"Al–Al": 2.67, "Al–Sc": 2.76, "Sc–Sc": 3.05}, "bulk": {"Al–Al": 2.89, "Al–Sc": 2.89, "Sc–Sc": 4.09}}}, "structure_at_1.22_guests_per_nm2": {"guest's_place_among_the_atoms_between_counted_from_0": 48, "repeat_in_the_plane_A": [[11.5587, 0.0, 0.0], [0.0, 7.0782, 0.0]], "lower_crystal": {"fills_the_heights_below_A": 3.108, "vectors_A": [[5.7793, 0.0, 0.0], [0.0, 7.0782, 0.0], [-2.8897, 2.3594, 1.6684]], "atoms_A": [["Sc", 5.779, 2.256, 6.028], ["Al", 4.334, 2.256, 8.531], ["Al", 7.224, 2.256, 8.531], ["Al", 5.779, 4.615, 7.696]]}, "atoms_between_A": [["Al", 1.448, 2.259, 3.521], ["Al", 4.329, 2.259, 3.524], ["Al", 7.229, 2.259, 3.524], ["Al", 10.11, 2.26, 3.521], ["Al", 0.0, 6.967, 4.366], ["Al", 5.779, 6.966, 4.364], ["Sc", 8.671, 6.969, 4.356], ["Sc", 2.888, 6.968, 4.355], ["Al", 10.119, 4.619, 5.207], ["Al", 1.441, 4.617, 5.206], ["Al", 4.337, 4.611, 5.206], ["Al", 7.223, 4.612, 5.206], ["Al", 8.674, 2.256, 6.015], ["Al", 2.886, 2.255, 6.01], ["Sc", 5.782, 2.244, 6.027], ["Sc", -0.002, 2.256, 6.017], ["Al", 4.328, 6.947, 6.857], ["Al", 7.233, 6.954, 6.86], ["Al", 1.441, 6.958, 6.867], ["Al", 10.116, 6.964, 6.868], ["Al", -0.002, 4.617, 7.736], ["Al", 5.78, 4.591, 7.738], ["Sc", 8.664, 4.613, 7.746], ["Sc", 2.894, 4.603, 7.754], ["Al", 4.333, 2.218, 8.477], ["Al", 1.431, 2.242, 8.484], ["Al", 10.119, 2.249, 8.496], ["Al", 7.237, 2.223, 8.497], ["Sc", 5.779, 6.936, 9.324], ["Al", 2.903, 6.94, 9.375], ["Al", 8.653, 6.954, 9.389], ["Sc", -0.003, 6.979, 9.395], ["Al", 10.076, 4.683, 10.314], ["Al", 1.493, 4.68, 10.358], ["Al", 7.209, 4.643, 10.463], ["Al", 4.358, 4.642, 10.473], ["Sc", 2.878, 2.256, 10.84], ["Al", 5.784, 2.224, 10.887], ["Sc", 8.705, 2.274, 10.903], ["Al", 0.002, 2.326, 10.955], ["Al", 1.543, 6.997, 11.9], ["Al", 4.345, 6.961, 11.898], ["Al", 10.005, 7.008, 11.903], ["Al", 7.201, 6.952, 11.901], ["Sc", 11.521, 4.759, 12.885], ["Al", 4.382, 2.432, 13.145], ["Al", 7.136, 2.41, 13.162], ["Al", 1.504, 2.334, 13.2], ["Si", 10.068, 2.367, 13.209], ["Sc", 2.94, 4.83, 13.629], ["Sc", 8.61, 4.802, 13.641], ["Al", 5.772, 4.923, 13.651], ["Al", 10.135, 0.039, 14.586], ["Al", 1.37, 0.01, 14.603], ["Al", 4.36, 0.098, 14.643], ["Al", 7.172, 0.088, 14.645], ["Sc", 11.513, 2.438, 15.503], ["Al", 8.631, 2.465, 15.51], ["Al", 2.88, 2.472, 15.523], ["Sc", 5.763, 2.48, 15.563], ["Al", 1.4, 4.82, 16.181], ["Al", 10.107, 4.829, 16.204], ["Al", 4.319, 4.845, 16.244], ["Al", 7.205, 4.844, 16.248], ["Al", 11.536, 0.069, 17.107], ["Sc", 8.654, 0.081, 17.137], ["Sc", 2.865, 0.074, 17.138], ["Al", 5.76, 0.075, 17.131], ["Al", 1.42, 2.437, 17.963], ["Al", 10.094, 2.441, 17.969], ["Al", 4.31, 2.439, 17.987], ["Al", 7.209, 2.441, 17.987], ["Sc", 11.538, 4.805, 18.757], ["Al", 2.864, 4.799, 18.775], ["Al", 8.653, 4.8, 18.778], ["Sc", 5.758, 4.805, 18.776], ["Al", 4.311, 0.073, 19.638], ["Al", 1.421, 0.075, 19.631], ["Al", 10.095, 0.075, 19.633], ["Al", 7.203, 0.075, 19.639], ["Al", 5.758, 2.447, 20.481], ["Al", 11.536, 2.446, 20.467], ["Sc", 8.65, 2.44, 20.464], ["Sc", 2.866, 2.441, 20.461], ["Al", 7.209, 4.806, 21.298], ["Al", 4.307, 4.806, 21.297], ["Al", 1.425, 4.805, 21.294], ["Al", 10.089, 4.806, 21.295], ["Al", 8.648, 0.084, 22.137], ["Al", 2.867, 0.085, 22.137], ["Sc", 11.538, 0.084, 22.132], ["Sc", 5.757, 0.084, 22.135]], "upper_crystal": {"fills_the_heights_above_A": 22.559, "vectors_A": [[-5.7793, 0.0, 0.0], [0.0, -7.0782, 0.0], [2.8897, -2.3594, 1.6684]], "atoms_A": [["Sc", 5.758, 4.811, 18.805], ["Al", 7.203, 4.811, 21.308], ["Al", 4.313, 4.811, 21.308], ["Al", 5.758, 2.452, 20.474]]}}, "run_times": ["r²SCAN relaxation between two leads, in our DFT code (156 atoms): 12 s on one H200.", "r²SCAN relaxation of a bicrystal and its third vector, in our DFT code, 4 runs (120 to 240 atoms): 41 to 144 s each on 32 vCPUs (AMD EPYC, AMD EPYC 9755, Intel Xeon).", "r²SCAN relaxation between two leads, in our DFT code, 2 runs (156 to 312 atoms): 196 to 516 s each on 32 vCPUs (AMD EPYC 9755, Intel Xeon).", "r²SCAN transmission in our DFT code (472 atoms): 401 s on one H100.", "PBEsol transmission in our DFT code (472 atoms): 356 s on one H100.", "LAK transmission in our DFT code (472 atoms): 3,622 s on one H100.", "r²SCAN transmission in our DFT code, 2 runs (236 atoms): 1,796 to 2,774 s each on 32 vCPUs (Intel Xeon).", "PBEsol transmission in our DFT code, 2 runs (236 atoms): 2,206 to 3,243 s each on 32 vCPUs (AMD EPYC 9755, Intel Xeon).", "LAK transmission in our DFT code, 2 runs (236 atoms): 2,764 to 3,695 s each on 32 vCPUs (AMD EPYC)."]}